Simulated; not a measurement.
{"formula": "Cs3SrSn2Br9", "space_group": "P-3m1", "property": "relaxed structure and formation energy", "method": {"name": "r²SCAN+rVV10", "program": "dft"}, "notes": ["A learned potential took the relaxation's first steps, and DFT finished it. No distortion of lower symmetry was looked for, except any that an order of spins or orbitals brings, so the crystal may be unstable against one.", "The values with spin–orbit coupling rest on a further run, with no atom moved. All the others leave it out.", "The hull is built from a list of measured and predicted phases of these elements, in the same method. Most of those were relaxed by a learned potential and then loosely by DFT, which in a few left the potential's cell as it was.", "A label such as Cs1 counts that element's sites, in the structure's order.", "Our list of phases has no other structure of this formula, so none was compared.", "The gap of a halide in r²SCAN+rVV10 is typically 25 to 35% too narrow, by our tests.", "With spin–orbit coupling a gap in r²SCAN+rVV10 is usually too narrow, so it needn't be nearer the real one than the gap without."], "values": {"formation_energy_eV_per_atom": -1.638, "energy_above_hull_meV_per_atom": 34, "cohesive_energy_eV_per_atom": 3.27, "band_gap_eV": 2.23, "gap_is_direct": true, "least_direct_gap_eV": 2.23, "density_g_per_cm3": 4.02, "volume_Å3_per_atom": 39.75, "magnetic_order": "none", "formation_energy_with_spin_orbit_eV_per_atom": -1.632, "band_gap_with_spin_orbit_eV": 2.07, "least_direct_gap_with_spin_orbit_eV": 2.07, "dimensions_of_bonding": 3, "is_polar": false, "nearest_neighbours_Å": {"Sn–Br": 2.89, "Sr–Br": 2.96, "Cs–Br": 4.11}, "neighbours": {"Cs1": "12 Br (6 at 4.12 and 6 at 4.13 Å) [CsBr₁₂ cuboctahedron]", "Cs2": "12 Br (3 at 4.11, 6 at 4.13 and 3 at 4.15 Å) [CsBr₁₂ cuboctahedron]", "Sr": "6 Br at 2.96 Å [SrBr₆ octahedron]", "Sn": "6 Br (3 at 2.89 and 3 at 2.91 Å) [SnBr₆ octahedron]", "Br1": "2 Sn at 2.89 Å (180° apart) and 4 Cs (2 at 4.11 and 2 at 4.13 Å)", "Br2": "1 Sn at 2.91 Å, 1 Sr at 2.96 Å and 4 Cs (1 at 4.12, 2 at 4.13 and 1 at 4.15 Å)"}, "lowest_mixture_of_other_formulas": [{"formula": "CsSn2Br5", "space_group": "I4/mcm", "share_of_atoms": 0.419, "formation_energy_eV_per_atom": -1.18, "structure_is_from": "the Materials Project"}, {"formula": "Cs4SnBr6", "space_group": "R-3c", "share_of_atoms": 0.314, "formation_energy_eV_per_atom": -1.741, "structure_is_by_analogy": true}, {"formula": "CsSr2Br5", "space_group": "P2_1/c", "share_of_atoms": 0.267, "formation_energy_eV_per_atom": -2.363, "structure_is_by_analogy": true}], "energy_above_that_mixture_meV_per_atom": 34}, "structure": {"cell": {"a": 8.253, "c": 10.11}, "sites": [["Cs", "1a", 0, 0, 0], ["Cs", "2d", "1/3", "2/3", 0.3311], ["Sr", "1b", 0, 0, 0.5], ["Sn", "2d", "1/3", "2/3", 0.8376], ["Br", "3e", 0.5, 0, 0], ["Br", "6i", 0.1686, 0.8314, 0.6692]], "relaxed_in": "r²SCAN+rVV10", "before_relaxation": {"source": "a calculated one from the Alexandria database", "space_group": "P-3m1", "cell": {"a": 8.414, "c": 10.307}, "sites": [["Cs", "1a", 0, 0, 0], ["Cs", "2d", "1/3", "2/3", 0.3316], ["Sr", "1b", 0, 0, 0.5], ["Sn", "2d", "1/3", "2/3", 0.8375], ["Br", "3e", 0.5, 0, 0], ["Br", "6i", 0.1686, 0.8314, 0.6692]]}}, "notes_on_the_results": {"notes": ["Through its 6 Br, Sr shares corners with 6 Sn. Through its 6 Br, Sn shares corners with 3 Sr and 3 Sn (Sn–Br–Sn 180°). That count leaves out Cs.", "The formation energy is relative to bcc Cs, fcc Sr (ferromagnetic in r²SCAN+rVV10, unlike the real metal; the moments lower that metal by about 8 meV per Sr atom), grey Sn and solid Br₂.", "No moments survive from a start with parallel spins.", "The band gap is direct, at Γ."], "on_the_method": {"known_error": "On compounds with a large volume per atom in our tests, it missed measured formation enthalpies by 0.06 eV per atom and volumes by 1.7% on average. Its competing phases and elements may have used any of our builds. Put on one zero, their energies agreed within 0.13 meV per atom in nine of ten, but about one magnetic run in fifty ended in another state."}}, "run_times": {"relaxation_and_ground_state": ["The learned potential PET-MAD, first guess at the structure, which DFT may not use (15 atoms): 12 s on 4 vCPUs (AMD EPYC).", "r²SCAN+rVV10 single point, 2 runs (15 atoms, 18 k-points): 10 s and 14 s (spin-polarised) on 4 vCPUs (Intel Xeon).", "r²SCAN+rVV10 relaxation, 2 runs (15 atoms): 9 s (18 k-points, 5 steps) and 10 s (100 k-points, 2 steps) on 16 vCPUs (Intel Xeon).", "r²SCAN+rVV10 single point with band energies (15 atoms, 18 k-points, bands at 35 k-points): 10 s on 16 vCPUs (Intel Xeon).", "r²SCAN+rVV10 single point with band energies (15 atoms, 18 k-points, bands at 4 k-points): 12 s on 4 vCPUs (Intel Xeon).", "r²SCAN+rVV10+SOC single point with band energies, 2 runs (15 atoms, 18 k-points): 10 s (with a search for the band edges over many further k-points) and 22 s (bands at 7 k-points) on 16 vCPUs.", "Together these used 19 vCPU-minutes."]}}